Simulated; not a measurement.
{"formula": "Cs2NaIrH6", "space_group": "P-3m1", "property": "Mössbauer parameters", "of": {"nucleus": "193Ir"}, "method": {"name": "r²SCAN", "program": "dft", "known_error": "These runs use's own PAW data, which differ from the ground state's."}, "notes": ["Spin–orbit coupling is left out, which can move the gradients at and beside Ir. In our tests it moved some heavy elements' by next to nothing, and Bi's in Bi₂Se₃ by over half.", "The remaining notes are on the crystal's structure and ground state.", "The gap in r²SCAN is typically 20 to 30% too narrow, by our tests.", "With spin–orbit coupling a gap in r²SCAN is usually too narrow, so it needn't be nearer the real one than the gap without."], "values": {"sites": {"Ir": {"isomer_shift_mm_per_s": 0.12, "quadrupole_splitting_mm_per_s": 0.83, "Vzz_1e21_V_per_m2": 5.37, "asymmetry": 0, "Vzz_axis": "along c"}}}, "structure": {"cell": {"a": 6.338, "c": 5.601}, "sites": [["Cs", "2d", "1/3", "2/3", 0.2954], ["Na", "1a", 0, 0, 0], ["Ir", "1b", 0, 0, 0.5], ["H", "6i", 0.1269, 0.8731, 0.6694]], "relaxed_in": "r²SCAN", "starting_structure": "a guess, made by putting other elements into another crystal's structure, and relaxing or resizing it with learned potentials"}, "ground_state": {"method": "r²SCAN", "program": "dft", "energy_above_hull_meV_per_atom": 0, "magnetic_order": "none"}, "notes_on_the_results": {"notes": ["The parameters are for atoms at rest. Velocities are for the γ ray of 73 keV. The splitting has the sign of eQVzz, for the ground level's tabulated quadrupole moment Q of +751 mb (Stone, IAEA, INDC(NDS)-0833, 2021).", "By Löwdin's projections in the DFT code, Ir's d orbitals hold 8.05 electrons, and dxy + dx²−y² − (dxz + dyz)/2 − dz² is −0.03, with z along the axis of Vzz. These counts move charge from anions to cations, so they compare only between sites with like neighbours, and to about 0.03 electron. A positive imbalance makes Vzz more positive, but uneven p orbitals, which aren't counted, often outweigh it.", "The isomer shift is against Ir metal, from the density at the nucleus by a straight line that is fitted to the measured shifts of 7 sites. So few sites make the known error itself unsure, and five of them are complex ions, which we calculated in salts of our own choice."]}, "run_times": {"this_property": ["r²SCAN single point with electric field gradients (10 atoms, 243 k-points): 12 s on 4 vCPUs (Intel Xeon).", "r²SCAN single point (10 atoms, 243 k-points): 12 s on 4 vCPUs (Intel Xeon).", "Together these used 96 vCPU-seconds."]}}